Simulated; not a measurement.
{"fragment": "Ni(iPr-dad)2", "formula": "NiC16H32N4", "abbreviations": {"iPr-dad": "1,4-diisopropyl-1,4-diazabutadiene, C8H16N2"}, "face": "NiAl(100)", "about": "Part of a network of reactions for the thermal atomic layer deposition of NiAl on itself. The slab was cut from the crystal at rev-vdW-DF2's lattice (a = 2.881 Å), and is 8.6 Å thick, with its lowest 57% of atoms held and Al outermost. In rev-vdW-DF2 its surface energy is 26% above that of the lowest face that was tried, (110), at chemical potentials midway between those of the film's equilibria with its two neighbouring solids. In rev-vdW-DF2's tests of this slab with Cl, CO and an adatom, a finer k-mesh than the energies' moved an energy of adsorption by up to 0.02 eV (1.4%), a wider cell (where the site was the same) by 0.007 eV (0.4%), and more held layers by 0.03 eV (1.9%), where the percentages are of those energies' mean size.", "method": "Plane-wave PAW DFT. rev-vdW-DF2 made the structures and vibrations, from starts that learned potentials proposed, and r²SCAN+rVV10, optB88-vdW and RPBE are single points on those structures. optB88-vdW is close kin to rev-vdW-DF2, so their agreement shows little, and RPBE has no dispersion, so it binds large fragments too weakly. A star marks what is adsorbed. Each fragment is alone in its cell on a clean face, where a film that grows is crowded and rough. Energies are electronic, with no zero-point energy unless they say so. The slab is Al72Ni54, with its lowest 72 atoms held, in a cell of 1.49 nm² by 30 Å, with a dipole correction. Its k-mesh is 2×2 shifted for structures and 3×3 shifted for energies, which are extrapolated from a Gaussian smearing of 0.2 eV. Each energy had a search for lower electronic states. rev-vdW-DF2's also tested for a magnet, and the other methods have spin only where it found one. Free molecules and solids were relaxed in rev-vdW-DF2 too, in cells and meshes of their own, and each method has one cutoff for them and the slab. Atoms count as bonded within 1.22 times the sum of their covalent radii plus 0.1 Å, and hollows of different stacking aren't told apart. Wavenumbers are with the slab held still, so by the reduced mass the stretch of a bond to one of its atoms is too low, by up to about half where that atom is much the lighter.", "search": "The learned potential PET-MAD relaxed 112 starts, which were made by bringing the free molecule down onto the face, so a form that lies behind a barrier isn't among them. It then tried 96 changes to the lowest. Another learned potential relaxed 144 more starts. DFT relaxed 4 of the proposed structures. Its metal stayed off the slab. ", "known_errors": ["Against 9 binding energies of H, O and small molecules on Ru, Rh and Ir, derived from measurements, the mean absolute error was 0.33 eV (29% of the mean size) in rev-vdW-DF2, 0.49 (43%) in r²SCAN+rVV10, 0.33 (29%) in optB88-vdW and 0.29 (25%) in RPBE. In rev-vdW-DF2, all of them were too strong. RPBE's error is mostly that of NH₃ and two alkanes, which it binds too weakly or not at all. In rev-vdW-DF2, 7 differences between them of over 0.2 eV (0.61 on average) were 25% off, and 100% had the right sign. So rev-vdW-DF2 missed our pass mark (0.2 eV and 25%, with differences under 50% off and 85% right in sign). Trends between faces are barely tested. No measured case had a halogen, a precursor or a large ligand, or was on Mo or a compound.", "In all 26 whole reactions that were checked against tabulated enthalpies (of metal halides, carbonyls and RuO₄), all four methods put the way from the gaseous precursor to the film too far uphill, by a mean 1.6 to 1.9 eV a molecule (47% to 57% of the mean size). Their spread doesn't show this error, and how it's shared among the steps is unknown.", "A random 75 early fragments were searched again, about three times as hard and from another seed. In rev-vdW-DF2 that found a state over 0.1 eV lower (3% of a mean formation energy) in 6 of them, by at most 0.8 eV. The larger ones among them had had about 50 to 65 starts on PET-MAD, where later ones have 112."], "adsorption_energy_eV": {"reaction": "Ni(iPr-dad)2(g) → Ni(iPr-dad)2*", "rev-vdW-DF2": -2.64, "r²SCAN+rVV10": -3.55, "optB88-vdW": -2.91, "RPBE": 0.0, "range": "3.55 eV, 156% of their mean size (0.91 eV without RPBE)", "signs": "too near zero to tell"}, "formation_energy_eV": {"reaction": "Ni(solid) + 16 CH4(g) + 4 NH3(g) → Ni(iPr-dad)2* + 22 H2(g)", "rev-vdW-DF2": 13.11, "r²SCAN+rVV10": 14.33, "optB88-vdW": 12.5, "RPBE": 19.5, "range": "7.00 eV, 47% of their mean size (1.83 eV without RPBE)", "signs": "agree"}, "desorption": {"about": "Whole, by detailed balance with an ideal gas, assuming that every collision sticks with no barrier, on 15 sites a nm². It may react sooner. The adsorbate's atoms vibrate harmonically on a rigid slab, with imaginary modes and those under 50 cm⁻¹ raised to that, which understates the entropy of what is loosely bound.", "°C": [200, 300, 400], "rev-vdW-DF2_zero_point_change_on_adsorbing_eV": -0.09, "free_energy_of_adsorption_at_10_Pa_eV": {"rev-vdW-DF2": [-1.07, -0.73, -0.4], "r²SCAN+rVV10": [-1.98, -1.64, -1.3], "optB88-vdW": [-1.34, -1.0, -0.66]}, "log10_rate_constant_per_s": {"rev-vdW-DF2": [-7.8, -2.8, 0.6], "r²SCAN+rVV10": [-17.4, -10.8, -6.2], "optB88-vdW": [-10.6, -5.2, -1.4], "range": [9.6, 8.0, 6.8]}, "unbound_at_this_structure_or_too_weakly_bound_for_a_rate_in": ["RPBE"]}, "in_rev-vdW-DF2": {"bonded": "N to 1 Al (×2); C to 1 Al (×2)", "bonds_to_the_slab_Å": {"N12–Al(s)": [1.99], "C13–Al(s)": [2.07], "C15–Al(s)": [2.09], "N17–Al(s)": [1.97]}, "own_bonds_Å": {"C2–C6": 1.53, "C6–H7": 1.14, "C6–C8": 1.52, "Ni1–N12": 2.01, "C6–N12": 1.5, "N12–C13": 1.51, "C13–C15": 1.56, "Ni1–N17": 2.05, "C15–N17": 1.51, "N17–C18": 1.51, "C18–C20": 1.52, "C18–C24": 1.53, "C28–C32": 1.53, "C32–C34": 1.53, "Ni1–N38": 1.9, "C32–N38": 1.48, "N38–C39": 1.34, "C39–C41": 1.4, "Ni1–N43": 2.05, "C41–N43": 1.32, "N43–C44": 1.48, "C44–C46": 1.54, "C44–C50": 1.54}, "bader_charge_e": -2.48, "bader_charges_e": {"Ni1": 0.8, "C2": 0.01, "C6": 0.31, "C8": 0.01, "N12": -1.23, "C13": -0.33, "C15": -0.32, "N17": -1.24, "C18": 0.31, "C20": 0.0, "C24": -0.01, "C28": 0.01, "C32": 0.33, "C34": 0.01, "N38": -1.06, "C39": 0.46, "C41": 0.49, "N43": -1.06, "C44": 0.35, "C46": 0.02, "C50": 0.02}, "work_function_eV": {"clean": 4.24, "with_it": 3.31}, "moment_of_the_cell_μB": 0.8, "largest_move_of_a_slab_atom_Å": 0.2, "wavenumbers_cm-1": "43 50 56 68 73 79 80 87 89 104 115 123 129 140 160 164 175 184 196 210 214 226 229 235 241 244 248 260 266 271 284 289 308 340 367 375 392 399 404 405 418 443 448 478 490 505 524 531 555 589 596 622 702 755 767 809 810 819 843 859 870 878 887 896 900 903 913 915 917 918 931 931 960 1002 1005 1054 1066 1079 1084 1087 1091 1098 1117 1124 1138 1143 1148 1151 1155 1222 1227 1248 1259 1266 1273 1289 1300 1307 1319 1323 1335 1339 1340 1343 1351 1358 1359 1363 1370 1400 1412 1414 1418 1421 1423 1426 1431 1433 1434 1436 1438 1442 1444 1451 1460 1471 1499 2400 2836 2869 2876 2913 2923 2924 2928 2929 2943 2945 2957 2958 2962 2971 2984 2986 2989 2990 2999 3003 3003 3005 3009 3010 3017 3024 3029 3032 3034 3059 3070", "poses_and_their_eV_above_it_on_the_structures_mesh": [["N to 1 Al (×2); C to 1 Al (×2)", 0.0], ["N to 1 Al (×2); C to 1 Al (×2)", 0.05]], "structure_Å": "Ni1 0.00 0.00 2.96; C2 0.63 3.90 3.33; H3 0.07 3.62 4.23; H4 0.00 4.56 2.71; H5 1.50 4.50 3.65; C6 1.14 2.69 2.56; H7 1.67 3.18 1.68; C8 2.25 1.96 3.31; H9 2.63 1.11 2.72; H10 1.89 1.58 4.28; H11 3.09 2.66 3.48; N12 0.13 1.75 1.99; C13 -1.27 2.31 1.85; H14 -1.47 2.99 2.69; C15 -2.37 1.20 1.90; H16 -3.01 1.41 2.77; N17 -1.82 -0.20 2.04; C18 -2.62 -1.00 3.05; H19 -2.37 -0.54 4.02; C20 -2.18 -2.45 3.12; H21 -2.53 -3.03 2.25; H22 -2.61 -2.93 4.02; H23 -1.08 -2.53 3.17; C24 -4.15 -0.95 2.94; H25 -4.55 0.07 2.78; H26 -4.53 -1.60 2.13; H27 -4.58 -1.33 3.87; C28 3.38 -2.00 3.71; H29 4.07 -2.70 3.21; H30 3.63 -0.98 3.38; H31 3.55 -2.06 4.79; C32 1.93 -2.35 3.36; H33 1.84 -2.30 2.26; C34 1.59 -3.78 3.78; H35 2.23 -4.49 3.22; H36 1.76 -3.95 4.85; H37 0.54 -4.03 3.54; N38 1.00 -1.33 3.88; C39 0.84 -1.32 5.21; H40 1.32 -2.06 5.86; C41 0.04 -0.30 5.73; H42 -0.14 -0.22 6.81; N43 -0.47 0.57 4.87; C44 -1.29 1.67 5.43; H45 -1.52 2.33 4.59; C46 -0.51 2.47 6.49; H47 0.50 2.72 6.14; H48 -0.41 1.91 7.43; H49 -1.04 3.41 6.71; C50 -2.62 1.19 6.03; H51 -3.17 2.05 6.45; H52 -2.45 0.46 6.84; H53 -3.26 0.72 5.27; Al(s) 0.58 1.26 0.12; Al(s) -1.41 3.30 0.04; Al(s) -3.43 1.29 0.10; Al(s) -1.50 -0.79 0.19"}, "run_times": ["a search for a fragment's poses with the learned potential PET-MAD (179 atoms): 2,084 s on 16 vCPUs (AMD EPYC).", "relaxations with a learned potential, and not DFT (179 atoms): 55 s on one shared H100.", "rev-vdW-DF2 relaxation of a slab, 5 runs (126 to 179 atoms): 69 to 2,445 s each on 16 vCPUs (AMD EPYC, Intel Xeon).", "rev-vdW-DF2 single point on a slab, with a search for lower electronic states, 2 runs (126 atoms): 56 to 1,028 s each on 16 vCPUs (Intel Xeon).", "r²SCAN+rVV10 single point on a slab, with a search for lower electronic states (126 atoms): 351 s on 16 vCPUs (AMD EPYC).", "optB88-vdW single point on a slab, with a search for lower electronic states (126 atoms): 435 s on 16 vCPUs (Intel Xeon).", "RPBE single point on a slab, with a search for lower electronic states (126 atoms): 76 s on 16 vCPUs (AMD EPYC).", "rev-vdW-DF2 single point on a slab, with a search for lower electronic states (179 atoms): 336 s on 32 vCPUs (AMD EPYC).", "rev-vdW-DF2 force constants of an adsorbate by finite differences in the DFT code, 9 runs (179 atoms): 1,740 to 6,766 s each on 16 vCPUs (AMD EPYC, Intel Xeon).", "r²SCAN+rVV10 single point on a slab, with a search for lower electronic states (179 atoms): 1,740 s on 32 vCPUs (Intel Xeon).", "optB88-vdW single point on a slab, with a search for lower electronic states (179 atoms): 431 s on 32 vCPUs (AMD EPYC).", "RPBE single point on a slab, with a search for lower electronic states (179 atoms): 405 s on 32 vCPUs (AMD EPYC)."]}